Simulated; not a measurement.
{"formula": "Fe3Co", "space_group": "R-3m", "property": "Bader charges", "method": {"name": "r²SCAN, with Bader's analysis of the density", "program": "our DFT code", "known_error": "In our tests on over 100 crystals, our DFT code's and VASP's mean charges of an element differed by 0.01 e in the median, and by about 0.3 e at most, in perchlorates, where our DFT code's match a calculation with all the electrons."}, "notes": ["A Bader charge is not an oxidation state: in a salt it's usually smaller, and in an alloy it also counts how the atoms share the space.", "Our own script averages the atoms' charges, and gives any maximum of the density on a bond between two like atoms of a non-metal or metalloid to those atoms.", "Electrons between the atoms, as in an electride, count as an atom's unless the density has a maximum there.", "The remaining notes are on the crystal's structure and ground state.", "r²SCAN puts the magnetic metals Cr, Fe and Co too low in energy beside many of their compounds, so one that has been made can seem unstable, most of all where that element is among its competing phases.", "r²SCAN can give a metal moments that are too large, or that the real one lacks, and can choose the wrong order."], "caution": "The crystal's structure or ground state is in some doubt; see the notes after the results.", "values": {"mean_charges_e": {"Fe": 0.07, "Co": -0.2}, "mean_basin_volumes_Å3": {"Fe": 11.3, "Co": 11.8}}, "structure": {"cell": {"a": 8.02, "c": 2.472}, "sites": [["Fe", "9d", 0.5, 0, 0.5], ["Co", "3b", 0, 0, 0.5]], "relaxed_in": "r²SCAN", "starting_structure": "a calculated one from the Alexandria database"}, "ground_state": {"method": "r²SCAN", "program": "our DFT code", "energy_above_hull_meV_per_atom": 29, "magnetic_order": "ferromagnetic"}, "notes_on_the_results": {"notes": ["The remaining notes are on the crystal's structure and ground state.", "Another structure of this formula, one from the Materials Project in space group P4/mmm, lies 23 meV per atom below the crystal."]}, "run_times": {"this_property": ["Our DFT code, r²SCAN single point with Bader charges (4 atoms, 5,488 k-points, spin-polarised): 45 s on 16 vCPUs (AMD EPYC)."]}}